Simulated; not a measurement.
{"formula": "HfZrTi2N4", "space_group": "P2/m", "property": "plasma frequency and Fermi velocity", "method": {"name": "r²SCAN", "program": "The DFT code and BoltzTraP2 26.3.1", "known_error": "In our tests on 28 metals, its plasma frequencies missed the measured ones by 13% in the median and were mostly too high, most of all in the magnets Fe and FeSn, at 1.7 and 2.6 times the measured."}, "notes": ["BoltzTraP2 interpolated the bands from 4862 irreducible k-points. The sums over the Fermi surface are at 300 K, without spin–orbit coupling. The plasma frequency is Drude's, unscreened. All electrons are taken to have one mean free path λ, which isn't calculated. Correlations that make electrons heavier are left out."], "structure": {"cell": {"a": 5.366, "b": 3.125, "c": 5.419, "beta": 109.62}, "sites": [["Hf", "1a", 0, 0, 0], ["Zr", "1f", 0, 0.5, 0.5], ["Ti", "1e", 0.5, 0.5, 0], ["Ti", "1g", 0.5, 0, 0.5], ["N", "2m", 0.2634, 0, 0.7587], ["N", "2n", 0.2604, 0.5, 0.2495]], "relaxed_in": "r²SCAN", "starting_structure": "a calculated one from the Alexandria database"}, "values": {"plasma_frequency_eV": 6.8, "rms_fermi_velocity_1e5_m_per_s": 6.97, "resistivity_times_mean_free_path_1e-16_ohm_m2": 7.71, "lowest_plasma_frequency_eV": 6.55, "highest_plasma_frequency_eV": 7.01, "resistivity_times_mean_free_path_along_best_axis_1e-16_ohm_m2": 7.41, "resistivity_times_mean_free_path_along_worst_axis_1e-16_ohm_m2": 8.16}, "ground_state": {"method": "r²SCAN", "program": "dft", "energy_above_hull_meV_per_atom": 68, "magnetic_order": "none"}, "notes_on_the_results": {"notes": ["The plasma frequency is 7.01 eV along b, 6.83 at 14° from [10−1] and 6.55 at 15° from [101], with a root mean square of 6.80. On their own k-mesh, these sums have 0.39 states per eV and atom at the Fermi level.", "The resistivity times λ is 7.41 × 10⁻¹⁶ Ω m² along b, 7.61 at 12° from [10−1] and 8.16 at 13° from [101], with a harmonic mean of 7.71."]}, "run_times": {"this_property": ["r²SCAN single point with band energies, 9 runs (8 atoms, 540 k-points): from 6 s (bands at 320 k-points) to 19 s (bands at 1,621 k-points) on 16 vCPUs (AMD EPYC), summing to 1.8 min.", "BoltzTraP2, band interpolation and Boltzmann transport, 3 runs (8 atoms, 5 bands): from 10 s (241 irreducible k-points) to 18 s (1,744 irreducible k-points) on 4 vCPUs (Intel Xeon), summing to 38 s.", "BoltzTraP2, band interpolation and Boltzmann transport (8 atoms, 5 bands, 4,862 irreducible k-points): 59 s on 32 vCPUs (Intel Xeon).", "Together these used 63 vCPU-minutes."]}}